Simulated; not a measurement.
{"formula": "Cd3MnTe4", "space_group": "Pmm2", "property": "effective masses", "method": {"name": "r²SCAN+rVV10 without spin–orbit coupling or phonons, as the bare bands' conductivity masses, averaged over each edge's carriers at 300 K", "program": "The DFT code and BoltzTraP2 26.3.1", "known_error": "We have no test on magnets, whose masses depend strongly on the functional."}, "notes": ["A carrier's mass is the harmonic mean over directions.", "The distance to the next band is the least at one k-point, among the states within 0.1 eV of the edge.", "Spin–orbit coupling on its heavy atoms can change the masses markedly.", "The moments are held in their order, which a real crystal may have lost at 300 K. Another order, even of nearly the same energy, can halve or double a heavy mass.", "The remaining notes are on the crystal's structure and ground state.", "Without a U, the gap in r²SCAN+rVV10 of a compound with moments on an open d shell can be several times too narrow.", "With spin–orbit coupling a gap in r²SCAN+rVV10 is usually too narrow, so it needn't be nearer the real one than the gap without.", "r²SCAN+rVV10 can choose the wrong magnetic order, or give one to a crystal that really has none."], "caution": "The crystal's structure or ground state is in some doubt; see the notes after the results.", "structure": {"cell": {"a": 4.567, "b": 9.132, "c": 6.451}, "sites": [["Cd", "1a", 0, 0, 0], ["Cd", "2h", 0.5, 0.2545, 0.4976], ["Mn", "1b", 0, 0.5, 0.9946], ["Te", "1c", 0.5, 0, 0.744], ["Te", "1d", 0.5, 0.5, 0.7641], ["Te", "2g", 0, 0.2581, 0.2409]], "relaxed_in": "r²SCAN+rVV10", "starting_structure": "a calculated one from the Materials Project"}, "values": {"electron_mass_mₑ": 0.18, "electron_masses_by_direction_mₑ": {"along a": 0.16, "along b": 0.19, "along c": 0.22}, "electron_density_of_states_mass_mₑ": 0.18, "effective_density_of_conduction_states_at_300_K_per_cm3": 1.8e+18, "distance_to_the_next_conduction_band_of_its_spin_eV": 0.57, "hole_mass_mₑ": 0.84, "hole_masses_by_direction_mₑ": {"along b": 0.61, "along c": 0.8, "along a": 1.4}, "hole_density_of_states_mass_mₑ": 1.6, "effective_density_of_valence_states_at_300_K_per_cm3": 5e+19, "distance_to_the_next_valence_band_of_its_spin_eV": 0.0}, "ground_state": {"method": "r²SCAN+rVV10", "program": "dft", "energy_above_hull_meV_per_atom": 9, "magnetic_order": "antiferromagnetic"}, "notes_on_the_results": {"notes": ["The magnetic cell is twice as large as the crystal's primitive cell. That folds the bands, so the next band can be the same one, brought from another wavevector.", "The remaining notes are on the crystal's structure and ground state.", "The ground state's band edges weren't searched for again with spin–orbit coupling, so its gap with that may be too wide."]}, "run_times": {"this_property": ["r²SCAN+rVV10 single point with band energies, 6 runs (16 atoms, 64 k-points, spin-polarised): from 54 s (bands at 27 k-points) to 4.3 min (bands at 252 k-points) on 16 vCPUs (Intel Xeon), summing to 18 min.", "BoltzTraP2, band interpolation and Boltzmann transport (16 atoms, 10 bands, 682 irreducible k-points): 11 s on 4 vCPUs (Intel Xeon).", "Together these used 4.7 vCPU-hours."]}}